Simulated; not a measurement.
{"formula": "Lu5Y11O24", "space_group": "P1", "property": "electric field gradients and quadrupole couplings", "method": {"name": "r²SCAN", "program": "dft", "known_error": "In our tests on 74 crystals, 83 quadrupole couplings of various elements lay typically 10% from the measured ones, and within 25% four times in five, though small ones can be far off."}, "notes": ["The gradients are for atoms at rest. Vzz is the tensor's principal value of largest size. A coupling is the size of eQVzz/h, for the isotope's tabulated quadrupole moment Q (Stone, IAEA, INDC(NDS)-0833, 2021). A site's number counts its element's sites in the structure's order.", "Spin–orbit coupling is left out, which can move the gradients at and beside Lu. In our tests it moved some heavy elements' by next to nothing, and Bi's in Bi₂Se₃ by over half.", "The remaining notes are on the crystal's structure and ground state.", "The gap in r²SCAN is typically 20 to 30% too narrow, by our tests."], "caution": "Some of these results are doubtful; see the notes after them.", "values": {"sites": {"Lu1": {"Vzz_1e21_V_per_m2": -14.2, "asymmetry": 0.35, "isotope": "175Lu", "quadrupole_coupling_size_MHz": 1195, "highest_NQR_line_MHz": 253}, "Lu2": {"Vzz_1e21_V_per_m2": -13.5, "asymmetry": 0.45, "isotope": "175Lu", "quadrupole_coupling_size_MHz": 1141, "highest_NQR_line_MHz": 239}, "Lu3": {"Vzz_1e21_V_per_m2": -12.4, "asymmetry": 0.24, "isotope": "175Lu", "quadrupole_coupling_size_MHz": 1043, "highest_NQR_line_MHz": 222}, "Lu4": {"Vzz_1e21_V_per_m2": -12.6, "asymmetry": 0.22, "isotope": "175Lu", "quadrupole_coupling_size_MHz": 1061, "highest_NQR_line_MHz": 226}, "Lu5": {"Vzz_1e21_V_per_m2": -12.5, "asymmetry": 0.23, "isotope": "175Lu", "quadrupole_coupling_size_MHz": 1056, "highest_NQR_line_MHz": 225}, "Y1": {"Vzz_1e21_V_per_m2": -6.19, "asymmetry": 0.52}, "Y2": {"Vzz_1e21_V_per_m2": 12.1, "asymmetry": 0.1}, "Y3": {"Vzz_1e21_V_per_m2": 12.7, "asymmetry": 0.09}, "Y4": {"Vzz_1e21_V_per_m2": -6.59, "asymmetry": 0.34}, "Y5": {"Vzz_1e21_V_per_m2": -7.01, "asymmetry": 0.36}, "Y6": {"Vzz_1e21_V_per_m2": -5.69, "asymmetry": 0.27}, "Y7": {"Vzz_1e21_V_per_m2": 12.1, "asymmetry": 0.06}, "Y8": {"Vzz_1e21_V_per_m2": 12.1, "asymmetry": 0.16}, "Y9": {"Vzz_1e21_V_per_m2": -6.25, "asymmetry": 0.52}, "Y10": {"Vzz_1e21_V_per_m2": -6.16, "asymmetry": 0.45}, "Y11": {"Vzz_1e21_V_per_m2": -7.07, "asymmetry": 0.34}, "O1": {"Vzz_1e21_V_per_m2": -1.09, "asymmetry": 0.92, "Vzz_axis": "at 50° to its shortest bond (to Lu)", "isotope": "17O", "quadrupole_coupling_size_MHz": 0.678, "highest_NQR_line_MHz": 0.182}, "O2": {"Vzz_1e21_V_per_m2": 1.35, "asymmetry": 0.73, "Vzz_axis": "at 76° to its shortest bond (to Y)", "isotope": "17O", "quadrupole_coupling_size_MHz": 0.838, "highest_NQR_line_MHz": 0.232}, "O3": {"Vzz_1e21_V_per_m2": 1.16, "asymmetry": 0.85, "Vzz_axis": "at 75° to its shortest bond (to Lu)", "isotope": "17O", "quadrupole_coupling_size_MHz": 0.72, "highest_NQR_line_MHz": 0.195}, "O4": {"Vzz_1e21_V_per_m2": 1.38, "asymmetry": 0.78, "Vzz_axis": "at 22° to its shortest bond (to Lu)", "isotope": "17O", "quadrupole_coupling_size_MHz": 0.856, "highest_NQR_line_MHz": 0.235}, "O5": {"Vzz_1e21_V_per_m2": 1.38, "asymmetry": 0.53, "Vzz_axis": "at 77° to its shortest bond (to Y)", "isotope": "17O", "quadrupole_coupling_size_MHz": 0.857, "highest_NQR_line_MHz": 0.245}, "O6": {"Vzz_1e21_V_per_m2": 1.55, "asymmetry": 0.73, "Vzz_axis": "at 71° to its shortest bond (to Lu)", "isotope": "17O", "quadrupole_coupling_size_MHz": 0.962, "highest_NQR_line_MHz": 0.266}, "O7": {"Vzz_1e21_V_per_m2": 1.7, "asymmetry": 0.39, "Vzz_axis": "at 26° to its shortest bond (to Lu)", "isotope": "17O", "quadrupole_coupling_size_MHz": 1.05, "highest_NQR_line_MHz": 0.307}, "O8": {"Vzz_1e21_V_per_m2": 1.4, "asymmetry": 0.84, "Vzz_axis": "at 71° to its shortest bond (to Lu)", "isotope": "17O", "quadrupole_coupling_size_MHz": 0.864, "highest_NQR_line_MHz": 0.235}, "O9": {"Vzz_1e21_V_per_m2": 1.22, "asymmetry": 0.93, "Vzz_axis": "at 78° to its shortest bond (to Y)", "isotope": "17O", "quadrupole_coupling_size_MHz": 0.756, "highest_NQR_line_MHz": 0.202}, "O10": {"Vzz_1e21_V_per_m2": -1.2, "asymmetry": 0.94, "Vzz_axis": "at 68° to its shortest bond (to Lu)", "isotope": "17O", "quadrupole_coupling_size_MHz": 0.74, "highest_NQR_line_MHz": 0.198}, "O11": {"Vzz_1e21_V_per_m2": 1.64, "asymmetry": 0.5, "Vzz_axis": "at 25° to its shortest bond (to Lu)", "isotope": "17O", "quadrupole_coupling_size_MHz": 1.01, "highest_NQR_line_MHz": 0.291}, "O12": {"Vzz_1e21_V_per_m2": -1.14, "asymmetry": 0.93, "Vzz_axis": "at 31° to its shortest bond (to Y)", "isotope": "17O", "quadrupole_coupling_size_MHz": 0.703, "highest_NQR_line_MHz": 0.188}, "O13": {"Vzz_1e21_V_per_m2": 1.44, "asymmetry": 0.75, "Vzz_axis": "at 25° to its shortest bond (to Lu)", "isotope": "17O", "quadrupole_coupling_size_MHz": 0.889, "highest_NQR_line_MHz": 0.245}, "O14": {"Vzz_1e21_V_per_m2": -1.1, "asymmetry": 0.96, "Vzz_axis": "at 56° to its shortest bond (to Lu)", "isotope": "17O", "quadrupole_coupling_size_MHz": 0.682, "highest_NQR_line_MHz": 0.181}, "O15": {"Vzz_1e21_V_per_m2": 1.64, "asymmetry": 0.4, "Vzz_axis": "at 24° to its shortest bond (to Lu)", "isotope": "17O", "quadrupole_coupling_size_MHz": 1.02, "highest_NQR_line_MHz": 0.296}, "O16": {"Vzz_1e21_V_per_m2": 1.25, "asymmetry": 0.78, "Vzz_axis": "at 74° to its shortest bond (to Y)", "isotope": "17O", "quadrupole_coupling_size_MHz": 0.776, "highest_NQR_line_MHz": 0.213}, "O17": {"Vzz_1e21_V_per_m2": 1.48, "asymmetry": 0.83, "Vzz_axis": "at 70° to its shortest bond (to Lu)", "isotope": "17O", "quadrupole_coupling_size_MHz": 0.917, "highest_NQR_line_MHz": 0.249}, "O18": {"Vzz_1e21_V_per_m2": 1.63, "asymmetry": 0.57, "Vzz_axis": "at 24° to its shortest bond (to Lu)", "isotope": "17O", "quadrupole_coupling_size_MHz": 1.01, "highest_NQR_line_MHz": 0.287}, "O19": {"Vzz_1e21_V_per_m2": 1.38, "asymmetry": 0.55, "Vzz_axis": "at 76° to its shortest bond (to Y)", "isotope": "17O", "quadrupole_coupling_size_MHz": 0.852, "highest_NQR_line_MHz": 0.243}, "O20": {"Vzz_1e21_V_per_m2": 1.27, "asymmetry": 0.89, "Vzz_axis": "at 75° to its shortest bond (to Lu)", "isotope": "17O", "quadrupole_coupling_size_MHz": 0.786, "highest_NQR_line_MHz": 0.211}, "O21": {"Vzz_1e21_V_per_m2": -1.18, "asymmetry": 0.89, "Vzz_axis": "at 35° to its shortest bond (to Y)", "isotope": "17O", "quadrupole_coupling_size_MHz": 0.727, "highest_NQR_line_MHz": 0.196}, "O22": {"Vzz_1e21_V_per_m2": -1.26, "asymmetry": 0.95, "Vzz_axis": "at 70° to its shortest bond (to Lu)", "isotope": "17O", "quadrupole_coupling_size_MHz": 0.778, "highest_NQR_line_MHz": 0.207}, "O23": {"Vzz_1e21_V_per_m2": 1.62, "asymmetry": 0.54, "Vzz_axis": "at 24° to its shortest bond (to Lu)", "isotope": "17O", "quadrupole_coupling_size_MHz": 1.01, "highest_NQR_line_MHz": 0.287}, "O24": {"Vzz_1e21_V_per_m2": 1.16, "asymmetry": 0.74, "Vzz_axis": "at 73° to its shortest bond (to Lu)", "isotope": "17O", "quadrupole_coupling_size_MHz": 0.717, "highest_NQR_line_MHz": 0.198}}}, "structure": {"cell": {"a": 9.115, "b": 9.115, "c": 9.115, "alpha": 109.45, "beta": 109.45, "gamma": 109.4}, "sites": [["Lu", "1a", 0, 0, 0], ["Lu", "1a", 0.0328, 0.2825, 0.8169], ["Lu", "1a", 0.2815, 0.8155, 0.0325], ["Lu", "1a", 0.4669, 0.7828, 0.7516], ["Lu", "1a", 0.5298, 0.2812, 0.3147], ["Y", "1a", 0.2167, 0.2501, 0.5328], ["Y", "1a", 0.2493, 0.5306, 0.283], ["Y", "1a", 0.2503, 0.0333, 0.7861], ["Y", "1a", 0.4978, 0.5647, 0.0641], ["Y", "1a", 0.4998, 0.0636, 0.5643], ["Y", "1a", 0.717, 0.7511, 0.5342], ["Y", "1a", 0.7473, 0.0324, 0.2807], ["Y", "1a", 0.7506, 0.5329, 0.7824], ["Y", "1a", 0.782, 0.3127, 0.0326], ["Y", "1a", 0.9677, 0.7827, 0.2491], ["Y", "1a", 0.9994, 0.5007, 0.5035], ["O", "1a", 0.0117, 0.2587, 0.0535], ["O", "1a", 0.0208, 0.5737, 0.2941], ["O", "1a", 0.0229, 0.763, 0.0204], ["O", "1a", 0.2082, 0.7625, 0.7557], ["O", "1a", 0.2177, 0.9899, 0.513], ["O", "1a", 0.2339, 0.5641, 0.0402], ["O", "1a", 0.2641, 0.5053, 0.5282], ["O", "1a", 0.2806, 0.0761, 0.058], ["O", "1a", 0.2895, 0.3028, 0.8152], ["O", "1a", 0.477, 0.486, 0.2706], ["O", "1a", 0.4789, 0.3035, 0.5402], ["O", "1a", 0.4873, 0.8014, 0.512], ["O", "1a", 0.5052, 0.0184, 0.3097], ["O", "1a", 0.5179, 0.7932, 0.0088], ["O", "1a", 0.5205, 0.0599, 0.8253], ["O", "1a", 0.7062, 0.52, 0.0094], ["O", "1a", 0.7186, 0.7767, 0.7992], ["O", "1a", 0.7342, 0.262, 0.2416], ["O", "1a", 0.7602, 0.8047, 0.3249], ["O", "1a", 0.7842, 0.2921, 0.7715], ["O", "1a", 0.7892, 0.5424, 0.5531], ["O", "1a", 0.9763, 0.27, 0.5562], ["O", "1a", 0.9788, 0.0036, 0.7436], ["O", "1a", 0.9885, 0.0451, 0.2478]], "relaxed_in": "r²SCAN", "starting_structure": "a guess, made by putting other elements into another crystal's structure, and relaxing or resizing it with learned potentials"}, "ground_state": {"method": "r²SCAN", "program": "dft", "energy_above_hull_meV_per_atom": 2, "magnetic_order": "none"}, "notes_on_the_results": {"notes": ["By Löwdin's projections, O11's p orbital along the axis of Vzz holds 1.67 electrons, and the two across it 1.68 each on average; O15's p orbital along the axis of Vzz holds 1.66 electrons, and the two across it 1.68 each on average; O7's p orbital along the axis of Vzz holds 1.66 electrons, and the two across it 1.68 each on average. These counts move charge from anions to cations, so they compare only between sites with like neighbours, and to about 0.03 electron. In our tests an imbalance of under 0.2 electron followed the gradient poorly.", "Where the asymmetry is near 1, Vzz's sign and axis say little."]}, "run_times": {"this_property": ["r²SCAN single point with electric field gradients (40 atoms, 4×4×4 k-mesh): 58 s on 16 vCPUs (AMD EPYC).", "r²SCAN single point (40 atoms, 4×4×4 k-mesh): 86 s on 16 vCPUs (AMD EPYC).", "Together these used 38 vCPU-minutes."]}}